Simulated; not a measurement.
{"formula": "La4SbAsSe2", "space_group": "P2/m", "property": "electric field gradients and quadrupole couplings", "method": {"name": "r²SCAN+rVV10", "program": "dft", "known_error": "In our tests on 74 crystals, 83 quadrupole couplings of various elements lay typically 10% from the measured ones, and within 25% four times in five, though small ones can be far off."}, "notes": ["The gradients are for atoms at rest. Vzz is the tensor's principal value of largest size. A coupling is the size of eQVzz/h, for the isotope's tabulated quadrupole moment Q (Stone, IAEA, INDC(NDS)-0833, 2021). A site's number counts its element's sites in the structure's order.", "Spin–orbit coupling is left out, which can move the gradients at and beside Sb. In our tests it moved some heavy elements' by next to nothing, and Bi's in Bi₂Se₃ by over half."], "caution": "Some of these results are doubtful; see the notes after them.", "structure": {"cell": {"a": 7.588, "b": 4.404, "c": 7.649, "beta": 109.51}, "sites": [["La", "2m", 0.2469, 0, 0.7402], ["La", "2n", 0.2538, 0.5, 0.2603], ["Sb", "1a", 0, 0, 0], ["As", "1f", 0, 0.5, 0.5], ["Se", "1e", 0.5, 0.5, 0], ["Se", "1g", 0.5, 0, 0.5]], "relaxed_in": "r²SCAN+rVV10", "starting_structure": "a calculated one from the Alexandria database"}, "values": {"sites": {"La1": {"Vzz_1e21_V_per_m2": -1.3, "asymmetry": 0.67, "isotope": "139La", "quadrupole_coupling_size_MHz": 6.48, "highest_NQR_line_MHz": 1.32}, "La2": {"Vzz_1e21_V_per_m2": 1.29, "asymmetry": 0.48, "isotope": "139La", "quadrupole_coupling_size_MHz": 6.42, "highest_NQR_line_MHz": 1.34}, "Sb": {"Vzz_1e21_V_per_m2": 1.59, "asymmetry": 0.3, "isotope": "121Sb", "quadrupole_coupling_size_MHz": 20.8, "highest_NQR_line_MHz": 6.14}, "As": {"Vzz_1e21_V_per_m2": 1.13, "asymmetry": 0.07, "Vzz_axis": "at 50° to its shortest bond (to La)", "isotope": "75As", "quadrupole_coupling_size_MHz": 8.5, "highest_NQR_line_MHz": 4.25}, "Se1": {"Vzz_1e21_V_per_m2": -2.0, "asymmetry": 0.35}, "Se2": {"Vzz_1e21_V_per_m2": -1.47, "asymmetry": 0.32}}}, "ground_state": {"method": "r²SCAN+rVV10", "program": "dft", "energy_above_hull_meV_per_atom": 17, "magnetic_order": "none"}, "notes_on_the_results": {"notes": ["By Löwdin's projections, As's p orbital along the axis of Vzz holds 1.32 electrons, and the two across it 1.32 each on average. These counts move charge from anions to cations, so they compare only between sites with like neighbours, and to about 0.03 electron. In our tests an imbalance of under 0.2 electron followed the gradient poorly.", "At La1, La2, Sb, Se1 and Se2, a coarser mesh of k-points may change the gradient by up to a quarter, or by 0.04 × 10²¹ V/m² where it is small."]}, "run_times": {"this_property": ["r²SCAN+rVV10 single point with electric field gradients, 2 runs (8 atoms): 23 s (768 k-points) and 63 s (1,760 k-points) on 16 vCPUs (AMD EPYC).", "r²SCAN+rVV10 single point (8 atoms, 384 k-points): 19 s on 16 vCPUs (AMD EPYC).", "Together these used 28 vCPU-minutes."]}}